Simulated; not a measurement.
{"formula": "ScMg2In4", "space_group": "Cmmm", "property": "orbital make-up of the electronic states", "method": {"name": "r²SCAN, with Löwdin's projections of the states", "program": "our DFT code", "known_error": "In our tests on 61 crystals, our DFT code and VASP agreed within 0.05 eV on a centre and 1 point on a share nine times in ten, but another choice of orbitals often changes a share by 10 to 60% of itself, and typically moves a centre by 0.1 eV, or by 0.3 for an early metal's d and 0.7 for a metal's p."}, "notes": ["Our DFT code projects the states on free atoms' orbitals, made orthogonal by Löwdin's method, and our own script averages over energy, so counts and shares are approximate.", "A shell's centre is the mean energy of the middle 80% of its filled states, over all its element's atoms, and its marks are the means around their 10% and 90% points. Its count includes its share of the bonds, so a formally empty shell has one too.", "Energies are from the Fermi level, and states are counted down to −17 eV. A shell may have gaps between its marks, so its centre is a mean and needn't be a level. Weight in a distant band can pull a mark far out, and the centre too.", "Densities of states are of both spins, and are converged to about 5%, except beside narrow peaks and in dips. Those at the Fermi level are averaged over about 0.1 eV, so beside a steep edge they take in its tail.", "The rest of the states lies in shells that aren't named, such as most elements' outer s, or in no orbital, as between the atoms. Most metals' empty p shells aren't projected on, so their neighbours' counts and shares take in part of that weight.", "The d shell of Sc is wide enough to take in part of the neighbours' states, so its weight in the filled states and at the Fermi level can be too high.", "These states are calculated without spin–orbit coupling, which would split In 5p."], "values": {"filled_shells": {"Sc 3d": {"electrons_per_atom": 2.0, "centre_eV": -1.45, "lower_mark_eV": -4.6, "upper_mark_eV": -0.2}, "In 5s": {"electrons_per_atom": 1.3, "centre_eV": -5.51, "lower_mark_eV": -8.2, "upper_mark_eV": -1.9}, "In 5p": {"electrons_per_atom": 2.5, "centre_eV": -2.66, "lower_mark_eV": -6.6, "upper_mark_eV": -0.5}}, "states_at_the_fermi_level_per_eV_per_atom": 0.38, "mean_states_per_eV_per_atom_in_ranges_from_the_fermi_level": {"−1.5 to 0 eV": 0.52, "−0.3 to 0 eV": 0.42, "0 to 0.3 eV": 0.39, "0 to 1.5 eV": 0.47}, "shares_at_the_fermi_level_percent": {"In 5p": 51, "Sc 3d": 30, "In 5s": 8, "the rest": 11}, "states_at_the_fermi_level_per_eV_per_atom_of_its_element": {"Sc 3d": 0.8, "In 5s": 0.057, "In 5p": 0.34}}, "structure": {"cell": {"a": 8.426, "b": 9.021, "c": 4.493}, "sites": [["Sc", "2a", 0, 0, 0], ["Mg", "4h", 0.2905, 0, 0.5], ["In", "4e", 0.25, 0.25, 0], ["In", "4j", 0, 0.2263, 0.5]], "relaxed_in": "r²SCAN", "starting_structure": "a calculated one from the Alexandria database"}, "ground_state": {"method": "r²SCAN", "program": "our DFT code", "energy_above_hull_meV_per_atom": 65, "magnetic_order": "none"}, "notes_on_the_results": {"notes": ["Within 1.5 eV of the Fermi level the density of states, per eV and atom and averaged over about 0.1 eV, is highest (0.58) at −0.90 eV. Within 1.5 eV of the Fermi level it is lowest (0.38) at the Fermi level."]}, "run_times": {"this_property": ["Our DFT code, r²SCAN single point with density of states (7 atoms, 288 k-points, 1,815-point k-mesh for the density of states): 19 s on 16 vCPUs (Intel Xeon)."]}}